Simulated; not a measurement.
{"formula": "SrCuZrS3", "space_group": "Cmcm", "property": "magnetic moments under pressure", "method": {"name": "r²SCAN, from cells of slightly less and more volume with the shape and atoms relaxed, at 0 K", "program": "dft", "known_error": "In our tests of r²SCAN on three strongly magnetic metals, the net moment's fall with pressure was within 12% of the measured one in two of them, but three times too small in YFe₂, and in 29 crystals whose d ln m/d ln V was 1 or more, another meta-GGA found no magnetic order in half, and typically differed by a factor of two in the rest."}, "caution": "Some of these results are doubtful; see the notes after them.", "values": {"log_moment_slope_with_log_volume": null, "hydrostatic_bulk_modulus_GPa": 67.8}, "structure": {"cell": {"a": 3.787, "b": 13.066, "c": 9.789}, "sites": [["Sr", "4c", 0, 0.2462, 0.25], ["Cu", "4c", 0, 0.5277, 0.25], ["Zr", "4a", 0, 0, 0], ["S", "4c", 0, 0.9242, 0.25], ["S", "8f", 0, 0.3667, 0.5625]], "relaxed_in": "r²SCAN", "starting_structure": "a calculated one from the Alexandria database"}, "ground_state": {"method": "r²SCAN", "program": "dft", "energy_above_hull_meV_per_atom": 105, "magnetic_order": "ferromagnetic", "kind_of_order_is_decided_in_this_method": false}, "notes_on_the_results": {"notes": ["With 2% less and more volume (steps of 0.02 in ln V), and the shape and atoms relaxed, in the same magnetic order, the pressure changes by +1.42 and −1.29 GPa, which is a bulk modulus of 67.8 GPa. Each 1% of volume changes a by 0.27%, b by 0.41% and c by 0.32%.", "The integral of the spin density's size, which is 0.08 μB per atom, changes by −4.98% when squeezed and by +8.51% when stretched. Those make no single slope, as where the spin state changes. The squeezed side alone gives a d ln m/d ln V of 2.49 and the stretched side 4.25, and neither counts as a result.", "The remaining notes are on the crystal's structure and ground state.", "The magnetic order is undecided, since the lowest states are too close to rank with confidence. DFT often gives a metal weak moments that the real one lacks, so this one's may not be real."]}, "run_times": {"this_property": ["r²SCAN relaxation in a fixed cell, 8 runs (12 atoms, 432 k-points, spin-polarised): from 14 s (2 steps) to 2.0 min (4 steps) on 16 vCPUs, summing to 7.2 min."]}}